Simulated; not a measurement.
{"formula": "Ca2CrRuO6", "space_group": "C2/m", "property": "refractive index and optical absorption", "method": {"name": "r²SCAN+U by independent particles, moved to HSE06's gap, without excitons, local fields, phonons or spin–orbit coupling", "program": "dft", "known_error": "We have no test on magnets, and in our tests on 54 other crystals with direct gaps over 1.2 eV, it missed the refractive index measured below the gap by 3% on average."}, "notes": ["The onsets share the error of HSE06's gap. In our tests on 44 magnetic insulators of 3d metals, HSE06 missed the measured gap, mostly an edge of absorption, by 0.7 eV on average, and was usually too wide.", "Coordinates of k are in the reciprocal axes of the conventional cell.", "The remaining notes are on the crystal's structure and ground state.", "r²SCAN+U can choose the wrong magnetic order, or give one to a crystal that really has none."], "caution": "Some of these results are doubtful; see the notes after them.", "structure": {"cell": {"a": 9.318, "b": 5.39, "c": 5.431, "beta": 125.6}, "sites": [["Ca", "4i", 0.2502, 0, 0.7369], ["Cr", "2a", 0, 0, 0], ["Ru", "2d", 0, 0.5, 0.5], ["O", "4i", 0.2512, 0, 0.1624], ["O", "8j", 0.0488, 0.2502, 0.2996]], "relaxed_in": "r²SCAN+U (U = 1 eV on Cr)", "starting_structure": "a calculated one from the Alexandria database"}, "values": {"refractive_index_at_long_wavelengths": 2.61, "electronic_permittivity": 6.8, "refractive_index_at_589_nm": 3.29, "refractive_index_at_589_nm_by_polarisation": {"along b": 3.25, "at 17° from c": 3.27, "at 19° from a": 3.36}, "birefringence_at_long_wavelengths": 0.035, "birefringence_at_589_nm": 0.117, "abbe_number": null, "onset_of_direct_absorption_at_1_per_μm_eV": 2.07, "onset_above_band_gap_eV": 0.22, "onset_of_direct_absorption_at_10_per_μm_eV": 2.27, "direct_absorption_at_589_nm_per_μm": 1.4, "efficiency_of_an_ideal_solar_cell_0.5_μm_thick_by_direct_absorption_percent": 19.1}, "ground_state": {"method": "r²SCAN+U", "program": "dft", "energy_above_hull_meV_per_atom": 17, "magnetic_order": "ferrimagnetic"}, "notes_on_the_results": {"notes": ["Every transition is moved up by 1.01 eV, which makes the least direct gap 1.87 eV, as in HSE06. That is also its band gap, to within 0.02 eV.", "The transition across r²SCAN+U's least direct gap, at the zone-boundary point k = (0.5, 0.5, −0.5), is forbidden or nearly so: its Kane energy 2|p|²/m is under 0.01 eV. The first transition at that point whose mean Kane energy is 1 eV or more lies 1.61 eV higher.", "Some polarisation reaches 1 per μm at 2.03 eV, and at 2.18 eV all of them do, a spread of 0.15 eV. The first polarisation lies at 10° from a and the last perpendicular to the ab plane, 78° apart.", "Up to 9 eV, the mean ε₂, smoothed by 0.1 eV, has peaks of 9.6 at 2.6 eV, 5.6 at 4.0 eV, 4.4 at 5.6 eV and 5.2 at 7.7 eV.", "Light of 589 nm lies above the direct gap, so the index there is the real part of a complex one, which we haven't tested and which can change fast with the wavelength. The mean index rises by 0.3504 from 656 to 486 nm, for an Abbe number of 6.6, which doesn't count, since the crystal absorbs at or near those wavelengths.", "Sunlight (AM1.5G) offers 18.2 mA/cm² above the band gap of 1.85 eV, of which a film 500 nm thick on a mirror, with no reflection at its front, absorbs 13.4. With only the radiative loss of a perfect absorber with that gap, a film's efficiency would be 19.1%. That is as uncertain as the absorption near the edge.", "The shift exceeds the gap that it corrects, so the strength of the absorption near the edge is uncertain. Where that absorption is strong, the index is uncertain too, even at long wavelengths. In a magnet one shift for all transitions is crude, and those within an ion's own shell, which colour many such crystals, are missing.", "HSE06 can hold up moments and open a false gap in a compound of a 4d or 5d metal that is really a metal, as many ruthenates and molybdates are.", "The remaining notes are on the crystal's structure and ground state.", "The crystal lies 17 meV per atom above another structure of this formula, one built by analogy with a form of Ca₂FeRuO₆, in space group P2_1/c.", "The crystal has moments on Ru, which has no U, and in our tests on such compounds the gap in r²SCAN+U was typically a third of HSE06's.", "The ground state leaves out spin–orbit coupling, which is strong on Ru, and can change or remove the moments, and with them the order and any gap."]}, "run_times": {"this_property": ["HSE06 single point with band energies (10 atoms, 4×4×4 k-mesh, bands at 3 k-points, spin-polarised): 22 s on 16 vCPUs (AMD EPYC).", "r²SCAN+U single point with independent-particle optics (10 atoms, 7×7×7 k-mesh, 90 bands, k·p interpolation between the k-points, spin-polarised): 41 s on 16 vCPUs (AMD EPYC).", "r²SCAN+U single point with independent-particle optics (10 atoms, 7×7×7 k-mesh, 1 k-point for the optics, 33 empty bands, spin-polarised): 26 s on 16 vCPUs (AMD EPYC).", "Together these used 24 vCPU-minutes."]}}